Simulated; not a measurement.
{"formula": "C3H5BrCuN3S", "space_group": "P2_1/c", "property": "refractive index and optical absorption", "method": {"name": "r²SCAN+rVV10 by independent particles, moved to HSE06's gap, without excitons, local fields, phonons or spin–orbit coupling", "program": "dft", "known_error": "In our tests on 54 crystals with direct gaps over 1.2 eV, it missed the refractive index measured below the gap by 3% on average, while Abbe numbers were about a quarter too high, and absorption near the edge was often only half the measured."}, "notes": ["Local fields would lower the index and the absorption most for light polarised perpendicular to its chains.", "The onsets share the error of HSE06's gap. In our tests on 80 compounds of Cu or Ag, HSE06 missed the measured gap by 0.35 eV on average, and was usually too narrow.", "Coordinates of k are in the reciprocal axes of the conventional cell.", "The remaining notes are on the crystal's structure and ground state.", "r²SCAN binds monovalent Cu in halides too weakly against divalent Cu and the metal, by 0.3 to 0.5 eV for each Cu atom in our tests against measurement. So it makes the real CuCl, CuBr and CuI unstable, and halides with less Cu too stable.", "r²SCAN+rVV10 puts Cu's and Ag's filled d levels too high, so such a compound's gap is typically 0.6 to 1.1 eV too narrow, and can close."], "structure": {"cell": {"a": 5.384, "b": 13.117, "c": 10.544, "beta": 113.45}, "sites": [["Cu", "4e", 0.2435, 0.0023, 0.4884], ["C", "4e", 0.2493, 0.7343, 0.251], ["C", "4e", 0.3814, 0.1196, 0.2506], ["C", "4e", 0.4204, 0.1316, 0.052], ["N", "4e", 0.1957, 0.0633, 0.1524], ["N", "4e", 0.2187, 0.0694, 0.0287], ["N", "4e", 0.475, 0.6651, 0.3148], ["H", "4e", 0.0554, 0.0153, 0.1624], ["H", "4e", 0.1046, 0.7002, 0.156], ["H", "4e", 0.1538, 0.7477, 0.323], ["H", "4e", 0.3229, 0.6932, 0.7288], ["H", "4e", 0.4951, 0.1549, 0.9757], ["S", "4e", 0.444, 0.1314, 0.4212], ["Br", "4e", 0.1666, 0.0747, 0.6888]], "relaxed_in": "r²SCAN+rVV10", "starting_structure": "a measured one from the Crystallography Open Database"}, "values": {"refractive_index_at_long_wavelengths": 1.86, "electronic_permittivity": 3.46, "refractive_index_at_589_nm": 1.92, "refractive_index_at_589_nm_by_polarisation": {"along b": 1.81, "at 9° from a": 1.85, "nearly perpendicular to the ab plane": 2.08}, "birefringence_at_long_wavelengths": 0.221, "birefringence_at_589_nm": 0.267, "abbe_number": 19, "onset_of_direct_absorption_at_1_per_μm_eV": 3.68, "onset_above_band_gap_eV": 0.05, "onset_of_direct_absorption_at_10_per_μm_eV": 3.8, "direct_absorption_at_589_nm_per_μm": 0, "efficiency_of_an_ideal_solar_cell_0.5_μm_thick_by_direct_absorption_percent": 0.6}, "ground_state": {"method": "r²SCAN+rVV10", "program": "dft", "energy_above_hull_meV_per_atom": 227, "magnetic_order": "none"}, "notes_on_the_results": {"notes": ["Every transition is moved up by 1.19 eV, which makes the least direct gap 3.67 eV, as in HSE06. The band gap in HSE06 is 3.64 eV, and without phonons nothing is absorbed between the two.", "The transition across r²SCAN+rVV10's least direct gap, at a point near k = (0.27, 0, −0.18), is weak: its Kane energy 2|p|²/m is 0.06 eV, as a mean over polarisations. That is summed over the 2 transitions within about 0.03 eV of the lowest. The first transition at that point whose mean Kane energy is 1 eV or more lies 2.45 eV higher.", "Some polarisation reaches 1 per μm at 3.67 eV, and at 3.83 eV all of them do, a spread of 0.16 eV. The first polarisation lies perpendicular to the ab plane and the last along a, 89° apart.", "Up to 11 eV, the mean ε₂, smoothed by 0.1 eV, has peaks of 3.1 at 3.9 eV, 1.0 at 5.0 eV, 2.6 at 6.7 eV and 3.8 at 8.8 eV."]}, "run_times": {"this_property": ["HSE06 single point with band energies (56 atoms, 20 k-points, bands at 9 k-points): 46 s on 32 vCPUs (AMD EPYC).", "r²SCAN+rVV10 single point with independent-particle optics (56 atoms, 36 k-points, 18-point k-mesh for the optics, 281 bands, k·p interpolation between the k-points): 85 s on 16 vCPUs (AMD EPYC).", "r²SCAN+rVV10 single point with independent-particle optics (56 atoms, 36 k-points, 1 k-point for the optics, 76 empty bands): 44 s on 16 vCPUs (AMD EPYC).", "Together these used 59 vCPU-minutes."]}}